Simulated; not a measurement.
{"formula": "La3ScIr8", "space_group": "R3m", "property": "Bader charges", "method": {"name": "r²SCAN, with Bader's analysis of the density", "program": "our DFT code", "known_error": "In our tests on over 100 crystals, our DFT code's and VASP's mean charges of an element differed by 0.01 e in the median, and by about 0.3 e at most, in perchlorates, where our DFT code's match a calculation with all the electrons."}, "notes": ["A Bader charge is not an oxidation state: in a salt it's usually smaller, and in an alloy it also counts how the atoms share the space.", "Our own script averages the atoms' charges, and gives any maximum of the density on a bond between two like atoms of a non-metal or metalloid to those atoms.", "Electrons between the atoms, as in an electride, count as an atom's unless the density has a maximum there.", "The values leave out spin–orbit coupling."], "caution": "The crystal's structure or ground state is in some doubt; see the notes after the results.", "structure": {"cell": {"a": 5.393, "c": 26.421}, "sites": [["La", "3a", 0, 0, 0], ["La", "3a", 0, 0, 0.1258], ["La", "3a", 0, 0, 0.5024], ["Sc", "3a", 0, 0, 0.6274], ["Ir", "3a", 0, 0, 0.3129], ["Ir", "3a", 0, 0, 0.8132], ["Ir", "9b", 0.1659, 0.8341, 0.8989], ["Ir", "9b", 0.1679, 0.8321, 0.3944]], "relaxed_in": "r²SCAN", "starting_structure": "a calculated one from the Alexandria database"}, "values": {"mean_charges_e": {"La": 1.48, "Sc": 1.67, "Ir": -0.76}, "mean_basin_volumes_Å3": {"La": 18.5, "Sc": 11.2, "Ir": 19.4}}, "ground_state": {"method": "r²SCAN", "program": "our DFT code", "energy_above_hull_meV_per_atom": 47, "magnetic_order": "none"}, "notes_on_the_results": {"notes": ["The remaining notes are on the crystal's structure and ground state.", "Spin–orbit coupling takes the ground state's density of states at the Fermi level from 0.40 to 0.62 per eV per atom. So large a change may come from a sharp peak, and is then unreliable."]}, "run_times": {"this_property": ["Our DFT code, r²SCAN single point with Bader charges (12 atoms, 500 k-points): 80 s on 4 vCPUs (AMD EPYC)."]}}